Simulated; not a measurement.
{"formula": "Pd6AlTe", "space_group": "P4/mmm", "property": "orbital make-up of the electronic states", "method": {"name": "r²SCAN, with Löwdin's projections of the states", "program": "our DFT code", "known_error": "In our tests on 61 crystals, our DFT code and VASP agreed within 0.05 eV on a centre and 1 point on a share nine times in ten, but another choice of orbitals often changes a share by 10 to 60% of itself, and typically moves a centre by 0.1 eV, or by 0.3 for an early metal's d and 0.7 for a metal's p."}, "notes": ["Our DFT code projects the states on free atoms' orbitals, made orthogonal by Löwdin's method, and our own script averages over energy, so counts and shares are approximate.", "A shell's centre is the mean energy of the middle 80% of its filled states, over all its element's atoms, and its marks are the means around their 10% and 90% points. Its count includes its share of the bonds, so a formally empty shell has one too.", "Energies are from the Fermi level, and states are counted down to −12 eV, or −17 for Al 3p, Te 5s and Te 5p. A shell may have gaps between its marks, so its centre is a mean and needn't be a level. Weight in a distant band can pull a mark far out, and the centre too.", "Densities of states are of both spins, and are converged to about 5%, except beside narrow peaks and in dips. Those at the Fermi level are averaged over about 0.1 eV, so beside a steep edge they take in its tail.", "The rest of the states lies in shells that aren't named, such as most elements' outer s, or in no orbital, as between the atoms. Most metals' empty p shells aren't projected on, so their neighbours' counts and shares take in part of that weight.", "These states are calculated without spin–orbit coupling, which would split Te 5p."], "structure": {"cell": {"a": 3.964, "c": 7.945}, "sites": [["Pd", "1a", 0, 0, 0], ["Pd", "1b", 0, 0, 0.5], ["Pd", "4i", 0, 0.5, 0.2354], ["Al", "1c", 0.5, 0.5, 0], ["Te", "1d", 0.5, 0.5, 0.5]], "relaxed_in": "r²SCAN", "starting_structure": "a calculated one from the Alexandria database"}, "values": {"filled_shells": {"Pd 4d": {"electrons_per_atom": 9.3, "centre_eV": -2.86, "lower_mark_eV": -4.9, "upper_mark_eV": -1.0}, "Al 3p": {"electrons_per_atom": 1.9, "centre_eV": -4.08, "lower_mark_eV": -6.1, "upper_mark_eV": -1.8}, "Te 5s": {"electrons_per_atom": 1.8, "centre_eV": -12.43, "lower_mark_eV": -13.7, "upper_mark_eV": -3.2}, "Te 5p": {"electrons_per_atom": 3.8, "centre_eV": -5.38, "lower_mark_eV": -7.1, "upper_mark_eV": -1.3}}, "states_at_the_fermi_level_per_eV_per_atom": 0.46, "mean_states_per_eV_per_atom_in_ranges_from_the_fermi_level": {"−1.5 to 0 eV": 0.98, "−0.3 to 0 eV": 0.63, "0 to 0.3 eV": 0.47, "0 to 1.5 eV": 0.39}, "shares_at_the_fermi_level_percent": {"Pd 4d": 64, "Te 5p": 23, "Al 3p": 2, "Te 5s": 1, "the rest": 9}, "states_at_the_fermi_level_per_eV_per_atom_of_its_element": {"Pd 4d": 0.39, "Al 3p": 0.082, "Te 5s": 0.046, "Te 5p": 0.85}}, "ground_state": {"method": "r²SCAN", "program": "our DFT code", "energy_above_hull_meV_per_atom": 64, "magnetic_order": "none"}, "notes_on_the_results": {"notes": ["Within 1.5 eV of the Fermi level the density of states, per eV and atom and averaged over about 0.1 eV, is highest (2.07) at −1.45 eV. It stays above half of that from −2.63 to −1.18 eV, which reaches beyond those 1.5 eV. Within 1.5 eV of the Fermi level it is lowest (0.27) at +0.95 eV."]}, "run_times": {"this_property": ["Our DFT code, r²SCAN single point with density of states (8 atoms, 405 k-points, 2,601-point k-mesh for the density of states): 13 s on 16 vCPUs (AMD EPYC)."]}}